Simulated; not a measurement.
{"formula": "AgF2", "space_group": "Cmce", "property": "a calculation that gave no result", "of": {"calculation": "magnetocrystalline anisotropy", "settings": {"functional": "r2SCAN", "self-consistent": false}}, "method": {"name": "magnetocrystalline anisotropy, for the crystal as relaxed in r²SCAN", "program": "dft"}, "notes": ["The remaining notes are on the crystal's structure and ground state.", "r²SCAN can choose the wrong magnetic order, or give one to a crystal that really has none."], "caution": "The crystal's structure or ground state is in some doubt; see the notes after the results.", "structure": {"cell": {"a": 5.654, "b": 5.721, "c": 5.174}, "sites": [["Ag", "4a", 0, 0, 0], ["F", "8e", 0.25, 0.1473, 0.25]], "relaxed_in": "r²SCAN", "starting_structure": "a calculated one from the Materials Project"}, "ground_state": {"method": "r²SCAN", "program": "dft", "energy_above_hull_meV_per_atom": 0, "magnetic_order": "antiferromagnetic"}, "notes_on_the_results": {"notes": ["The anisotropy is not settled, since second variation couldn't be solved, and self-consistent runs alone aren't made for an order of so low a symmetry. The finest k-mesh has 192 points, with a smearing of 0.05 eV.", "The remaining notes are on the crystal's structure and ground state.", "The crystal's relaxation began in space group P2_1/c with 6 atoms in the primitive cell, and ended within 0.03 Å of the higher symmetry of space group Cmce.", "Without a U, the gap in r²SCAN of a compound with moments on an open d shell can be several times too narrow."]}, "run_times": {"this_calculation": ["r²SCAN single point with force-theorem magnetic anisotropy, stopped by an error (6 atoms, 192 k-points, spin-polarised): 16 s on 16 vCPUs (AMD EPYC).", "r²SCAN single point (6 atoms, 192 k-points, spin-polarised): 19 s on 4 vCPUs (AMD EPYC).", "pymatgen, Ewald sums of magnetic dipoles: 1 s on 4 vCPUs (Intel Xeon).", "Together these used 5.6 vCPU-minutes."]}}